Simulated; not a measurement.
{"formula": "Bi3InSn2Se8", "space_group": "C2/m", "property": "spin–orbit splittings at the band edges", "method": {"name": "r²SCAN with spin–orbit coupling", "program": "dft", "known_error": "In our tests on 11 semiconductors with no atom heavier than tellurium, r²SCAN's split-off energies were typically 5% under the measured ones (in Carrier and Wei, arXiv:cond-mat/0403409), while its gaps are usually too narrow, and its spin splittings have had only one test against measurement (Sakano et al., arXiv:1205.3005)."}, "notes": ["The bands, and so the gap, were made self-consistent with spin–orbit coupling, with no atom moved.", "The remaining notes are on the crystal's structure and ground state.", "Without spin–orbit coupling, the gap in r²SCAN+rVV10 of a compound of Pb, Bi or Po can be far wider than the real one, as it is in PbTe and Bi₂Te₃.", "With spin–orbit coupling a gap in r²SCAN+rVV10 is usually too narrow, so it needn't be nearer the real one than the gap without."], "structure": {"cell": {"a": 13.636, "b": 4.123, "c": 15.429, "beta": 114.09}, "sites": [["Bi", "2a", 0, 0, 0], ["Bi", "4i", 0.3495, 0, 0.1396], ["In", "2d", 0, 0.5, 0.5], ["Sn", "4i", 0.2819, 0, 0.6428], ["Se", "4i", 0.0028, 0, 0.1918], ["Se", "4i", 0.1184, 0, 0.4648], ["Se", "4i", 0.3354, 0, 0.9365], ["Se", "4i", 0.3397, 0, 0.3209]], "relaxed_in": "r²SCAN+rVV10", "starting_structure": "a calculated one from the Open Quantum Materials Database"}, "values": {"r²SCAN_gap_without_the_coupling_eV": 0.49, "r²SCAN_gap_with_the_coupling_eV": 0.0}, "ground_state": {"method": "r²SCAN+rVV10", "program": "dft", "energy_above_hull_meV_per_atom": 8, "magnetic_order": "none"}, "notes_on_the_results": {"notes": ["With the coupling any gap is under 0.05 eV in this functional, so there are no band edges to tell of.", "HSE06 with the coupling keeps a gap, of 0.09 eV."]}, "run_times": {"this_property": ["r²SCAN single point (14 atoms, 36 k-points): 12 s on 4 vCPUs (AMD EPYC).", "r²SCAN single point (14 atoms, 135 k-points): 10 s on 16 vCPUs (Intel Xeon).", "r²SCAN single point with band energies, 3 runs (14 atoms, 80 k-points): from 26 s (bands at 10 k-points) to 75 s (bands at 98 k-points) on 4 vCPUs (Intel Xeon), summing to 2.2 min.", "r²SCAN single point with band energies, 2 runs (14 atoms, 80 k-points): 10 s (bands at 20 k-points) and 15 s (bands at 10 k-points) on 16 vCPUs (AMD EPYC).", "r²SCAN+SOC single point with band energies (14 atoms, 40 k-points, with a search for the band edges over many further k-points): 48 s on 16 vCPUs (AMD EPYC).", "Together these used 32 vCPU-minutes."]}}